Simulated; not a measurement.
{"formula": "Cr2WO6", "space_group": "P4_2/mnm", "property": "refractive index and optical absorption", "method": {"name": "r²SCAN+U by independent particles, moved to HSE06's gap, without excitons, local fields, phonons or spin–orbit coupling", "program": "dft", "known_error": "We have no test on magnets, and in our tests on 54 other crystals with direct gaps over 1.2 eV, it missed the refractive index measured below the gap by 3% on average."}, "notes": ["In a magnet one shift for all transitions is crude, and those within an ion's own shell, which colour many such crystals, are missing. If p, d or f levels of W form a band edge, spin–orbit coupling mixes them, which can brighten a weak or forbidden transition, though not one that parity forbids, and can shrink the spread between polarisations.", "The onsets share the error of HSE06's gap. In our tests on 44 magnetic insulators of 3d metals, HSE06 missed the measured gap, mostly an edge of absorption, by 0.7 eV on average, and was usually too wide.", "Coordinates of k are in the reciprocal axes of the conventional cell.", "The remaining notes are on the crystal's structure and ground state.", "In our tests on oxides, the gap in r²SCAN with a U missed measured ones by 0.5 eV on average, and was about as often too wide as too narrow.", "r²SCAN+U can choose the wrong magnetic order, or give one to a crystal that really has none."], "values": {"refractive_index_at_long_wavelengths": 2.39, "electronic_permittivity": 5.7, "refractive_index_at_589_nm": 2.51, "refractive_index_at_589_nm_by_polarisation": {"across c": 2.47, "along c": 2.59}, "birefringence_at_long_wavelengths": 0.114, "birefringence_at_589_nm": 0.121, "abbe_number": 15, "onset_of_direct_absorption_at_1_per_μm_eV": 3.41, "onset_above_band_gap_eV": 0.57, "onset_of_direct_absorption_at_10_per_μm_eV": 3.54, "direct_absorption_at_589_nm_per_μm": 0, "efficiency_of_an_ideal_solar_cell_0.5_μm_thick_by_direct_absorption_percent": 2.1}, "structure": {"cell": {"a": 4.587, "c": 8.892}, "sites": [["Cr", "4e", 0, 0, 0.3351], ["W", "2a", 0, 0, 0], ["O", "4f", 0.2989, 0.2989, 0], ["O", "8j", 0.3048, 0.3048, 0.3396]], "relaxed_in": "r²SCAN+U (U = 1 eV on Cr and 3 eV on W)", "starting_structure": "a measured one from the Crystallography Open Database"}, "ground_state": {"method": "r²SCAN+U", "program": "dft", "energy_above_hull_meV_per_atom": 0, "magnetic_order": "antiferromagnetic"}, "notes_on_the_results": {"notes": ["Every transition is moved up by 1.07 eV, which makes the least direct gap 3.08 eV, as in HSE06. The band gap in HSE06 is 2.83 eV, and without phonons nothing is absorbed between the two.", "The transition across r²SCAN+U's least direct gap, at a point near k = (0.1, 0.1, 0), is forbidden or nearly so: its Kane energy 2|p|²/m is under 0.01 eV. The first transition at that point whose mean Kane energy is 1 eV or more lies 1.77 eV higher.", "Direct absorption that is under 1 per μm, but can still matter in a thick piece, begins at the least direct gap of 3.08 eV.", "Some polarisation reaches 1 per μm at 3.31 eV, and at 3.46 eV all of them do, a spread of 0.16 eV. By axis, it is first reached at 3.46 eV across c and 3.31 eV along c.", "Up to 10 eV, the mean ε₂, smoothed, has peaks of 5.2 at 4.3 eV, 7.9 at 5.9 eV and 6.1 at 7.2 eV.", "Sunlight (AM1.5G) offers 2.9 mA/cm² above the band gap of 2.83 eV, of which a film 500 nm thick on a mirror, with no reflection at its front, absorbs 0.9. With only the radiative loss of a perfect absorber with that gap, a film's efficiency would be 2.1%."]}, "run_times": {"this_property": ["HSE06 single point with band energies (18 atoms, 75 k-points, bands at 6 k-points, spin-polarised): 4.7 min on 16 vCPUs (AMD EPYC).", "r²SCAN+U single point with independent-particle optics, 2 runs (18 atoms, 192 k-points, spin-polarised): 2.1 min (1 k-point for the optics, 55 empty bands) and 35 min (76 empty bands) on 4 vCPUs (Intel Xeon).", "Together these used 3.8 vCPU-hours."]}}